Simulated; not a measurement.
{"formula": "C15H11NO4", "space_group": "P-1", "property": "band gap", "method": {"name": "HSE06, without phonons or spin–orbit coupling, but for the values that name the coupling", "program": "dft", "known_error": ""}, "notes": ["Coordinates of k are in the reciprocal axes of the conventional cell."], "values": {"band_gap_eV": 3.68, "gap_type": "direct", "valence_top_at": "zone-boundary point k = (0.5, 0.5, 0.5)", "conduction_bottom_at": "zone-boundary point k = (0.5, 0.5, 0.5)", "least_direct_gap_eV": 3.68, "band_gap_with_spin_orbit_eV": 3.68}, "structure": {"cell": {"a": 7.452, "b": 8.137, "c": 10.425, "alpha": 67.84, "beta": 79.98, "gamma": 75.67}, "sites": [["C", "2i", 0.0377, 0.4423, 0.204], ["C", "2i", 0.0503, 0.5275, 0.2948], ["C", "2i", 0.1105, 0.3845, 0.6507], ["C", "2i", 0.1342, 0.5518, 0.8337], ["C", "2i", 0.2035, 0.0373, 0.989], ["C", "2i", 0.2343, 0.8341, 0.427], ["C", "2i", 0.2391, 0.9903, 0.1259], ["C", "2i", 0.2614, 0.9827, 0.4712], ["C", "2i", 0.2852, 0.3769, 0.6872], ["C", "2i", 0.285, 0.9229, 0.9149], ["C", "2i", 0.2942, 0.4595, 0.7808], ["C", "2i", 0.3553, 0.8264, 0.1923], ["C", "2i", 0.4011, 0.7597, 0.98], ["C", "2i", 0.4334, 0.7116, 0.1176], ["C", "2i", 0.4498, 0.302, 0.6098], ["H", "2i", 0.1055, 0.3202, 0.5778], ["H", "2i", 0.1051, 0.8808, 0.3771], ["H", "2i", 0.1632, 0.3714, 0.1624], ["H", "2i", 0.1105, 0.1639, 0.9405], ["H", "2i", 0.1471, 0.6183, 0.9033], ["H", "2i", 0.1846, 0.5206, 0.3251], ["H", "2i", 0.1763, 0.0811, 0.1823], ["H", "2i", 0.2174, 0.7191, 0.5219], ["H", "2i", 0.2585, 0.9592, 0.8076], ["H", "2i", 0.3863, 0.1782, 0.4197], ["H", "2i", 0.4653, 0.6666, 0.9257], ["O", "2i", 0.1862, 1.0014, 0.5793], ["O", "2i", 0.3684, 0.0902, 0.3801], ["O", "2i", 0.4386, 0.3145, 0.4889], ["O", "2i", 0.4621, 0.4593, 0.8187], ["N", "2i", 0.3849, 0.7771, 0.3338]], "relaxed_in": "r²SCAN+rVV10", "starting_structure": "a measured one from the Crystallography Open Database"}, "ground_state": {"method": "r²SCAN+rVV10", "program": "dft", "energy_above_hull_meV_per_atom": 225, "band_gap_eV": 2.89, "magnetic_order": "none"}, "notes_on_the_results": {"notes": ["The valence bands are as high at the zone-boundary point k = (0.5, 0, 0), to within 0.01 eV.", "Spin–orbit coupling doesn't change the gap in r²SCAN on this structure, and so is taken not to change HSE06's."]}, "run_times": {"this_property": ["HSE06 single point with band energies (62 atoms, 18 k-points, bands at 6 k-points): 35 s on 32 vCPUs (Intel Xeon).", "r²SCAN single point, 2 runs (62 atoms): 11 s (18 k-points) and 31 s (80 k-points) on 16 vCPUs (Intel Xeon).", "r²SCAN single point with band energies, 3 runs (62 atoms, 18 k-points): from 10 s (bands at 45 k-points) to 79 s (bands at 94 k-points) on 16 vCPUs, summing to 1.8 min.", "r²SCAN+SOC single point with band energies (62 atoms, 18 k-points, with a search for the band edges over many further k-points): 32 s on 16 vCPUs (Intel Xeon).", "Together these used 68 vCPU-minutes.", "Of these, the runs added for a study of the band edges with spin–orbit coupling (methods run: r²SCAN, r²SCAN+SOC) used 49 vCPU-minutes.", "A calculation may also rest on runs that weren't added for it."]}}